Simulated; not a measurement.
{"formula": "NH4BePO4", "space_group": "Pna2_1", "property": "Pockels effect", "method": {"name": "r²SCAN perturbation theory for χ⁽²⁾, the Raman tensors, the Born charges and the vibrations at Γ, in a clamped cell at 0 K and at low optical frequency", "program": "The DFT code, with our own scripts for combining those by Veithen, Gonze and Ghosez's formula", "known_error": "In our tests on ten bulk crystals with gaps over 1.5 eV in r²SCAN, a main entry was typically 16% from the measured one and 0.6 to 1.3 times it, but three or four times off against films of AlN and GaN, and other entries were rougher."}, "notes": ["r is in Voigt's notation, with x, y and z along a, b and c. Symmetry gives the entries that aren't listed, and all change sign in the inverted crystal.", "Each largest value is over all polarisations of the light and directions of the field. The field's sense, which isn't given, is the one that makes r positive, and its parts' signs follow that.", "A field E changes the refractive index n by −n³rE/2.", "The groups that contain hydrogen are held in one orientation here. In a real crystal such groups often turn or are disordered, which can average their share of the effect away.", "The remaining notes are on the crystal's structure and ground state.", "The gap in r²SCAN is typically 20 to 30% too narrow, by our tests."], "values": {"largest_r_pm_per_V": 0.92, "largest_n3r_pm_per_V": 3.64, "largest_n3r_over_the_permittivity_along_the_field_pm_per_V": 0.59, "of_the_largest_r": {"light_polarised": "along a", "field": "along c", "electrons_part_pm_per_V": 0.14, "ions_part_pm_per_V": 0.77, "clamped_permittivity_along_the_field": 6.18, "vibrations_that_give_most": [{"frequency_cm-1": 185, "part_pm_per_V": -0.47, "kinetic_energy": "59% on N, 25% on H and 13% on O"}, {"frequency_cm-1": 269, "part_pm_per_V": 0.35, "kinetic_energy": "69% on O and 19% on H"}, {"frequency_cm-1": 202, "part_pm_per_V": 0.29, "kinetic_energy": "49% on N, 35% on O and 15% on H"}]}, "r_pm_per_V": {"r13": -0.92, "r33": 0.74, "r42": 0.2, "r23": 0.15, "r51": -0.14}, "electrons_parts_pm_per_V": {"r13": -0.14, "r33": 0.17, "r42": -0.27, "r23": -0.27, "r51": -0.14}, "ions_parts_pm_per_V": {"r13": -0.77, "r33": 0.57, "r42": 0.47, "r23": 0.42, "r51": 0.0}, "refractive_indices_for_light_polarised": {"along a": 1.584, "along b": 1.563, "along c": 1.568}}, "structure": {"cell": {"a": 8.721, "b": 8.588, "c": 4.936}, "sites": [["N", "4a", 0.0039, 0.1946, 0], ["H", "4a", 0.0068, 0.2938, 0.1146], ["H", "4a", 0.01, 0.2251, 0.8001], ["H", "4a", 0.0976, 0.8627, 0.5436], ["H", "4a", 0.0993, 0.1295, 0.0539], ["Be", "4a", 0.1748, 0.4072, 0.4858], ["P", "4a", 0.1841, 0.5855, 0.9862], ["O", "4a", 0.0104, 0.6076, 0.9929], ["O", "4a", 0.2328, 0.455, 0.1833], ["O", "4a", 0.2357, 0.5383, 0.6986], ["O", "4a", 0.2385, 0.2373, 0.5673]], "relaxed_in": "r²SCAN", "starting_structure": "a calculated one from the Materials Project"}, "ground_state": {"method": "r²SCAN", "program": "dft", "energy_above_hull_meV_per_atom": 0, "magnetic_order": "none"}, "notes_on_the_results": {"notes": ["The electrons' response keeps r²SCAN's own gap, which is about 5.9 eV on its k-mesh, though a mesh can miss the band edges. The cell is clamped, as above its acoustic resonances, so the part that a piezoelectric strain adds is left out.", "An assumed error of 0.06 eV/Å² in the force constants could change the largest r by about 0.19 pm/V.", "The product n³r is largest for about the same light and field as r.", "The ratio of n³r to the clamped permittivity along the field is largest for about the same light and field as r."]}, "run_times": {"this_property": ["r²SCAN DFPT Raman tensors and χ⁽²⁾ with their ground state (44 atoms, 16 k-points, 45-point k-mesh for the density and further k-points of its own for the field's response): 69 s on 16 vCPUs (AMD EPYC).", "r²SCAN DFPT Γ-point phonons, permittivity and Born charges with their ground state (44 atoms, 24 k-points, further k-points of its own for the field's response): 90 s on 16 vCPUs (AMD EPYC).", "Together these used 42 vCPU-minutes."]}}